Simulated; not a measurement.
{"material": "amorphous SiO₂/largely crystalline HfO₂ with an oxide layer of 50% Ca and 50% Zr", "family": "dipole layers between amorphous silica and largely crystalline hafnia", "design": {"dopant": "Zr", "codopant": "Ca", "share": 50}, "added_cations_1e14_per_cm2": {"Ca": 3.63, "Zr": 3.63}, "method": "Learned potentials made this structure. NEP89 quenched the two films, and PET-MAD relaxed them, and then, with every mass set to 25 u, melted the middle of the stack at 5000 K, held it at 3200 K for 4.5 ps, cooled it to 1400 K in 9 ps and then to 100 K, and relaxed it. r²SCAN at 500 eV (PAW, Γ point, dipole correction) then relaxed it for up to 12 steps, towards 0.12 eV/Å. Atoms tagged 0 stayed where the potentials put them, and those tagged 2 moved as one body. The undoped stacks' and crystalline oxides' values were calculated beforehand in the DFT code, with the same PAW files. A threshold shift is the vacuum step of a blank, which is the same stack with a layer of HfO₂, less this stack's.", "check_against_measurements": "This method missed its check: for six elements, differences between mean shifts were 0.32 V off, where 0.25 was allowed and predicting no change gives 0.44. That supports a large change's direction, and not its size. The other quantities are unchecked. No measured shift was compared for Ca. No measured shift was compared for Zr.", "limits": "There is no silicon channel, gate metal or fixed charge, and the layer was put at the interface by hand. The potentials have no explicit long-range electrostatics. PET-MAD's energies favour large dipoles more than r²SCAN's do, so it probably exaggerates differences between layers. The slab's free faces can set its gap. The melt's height is fixed by an assumed volume for each oxide, which the added thickness mostly repeats.", "note": "This is one small glass. Its step scatters from glass to glass by 0.6 to 1.2 V, depending on the layer, so only the mean of many is a prediction. A state's shares are as the DFT code divides it among the atoms, and another division would give other shares.", "zero_of_the_shifts": "The blank only adds HfO₂ to HfO₂, which should shift nothing, yet its vacuum step lies 0.26 ± 0.05 V from that of the stack with no layer, for an unknown cause. So the zero of these shifts is unsure by about that much, and those from the blank were mostly more negative than the measured ones.", "threshold_shift_of_all_cells_V": {"mean": -0.482, "standard_error": 0.075, "cells": 127, "mean_from_the_stack_with_no_layer": -0.213}, "r2SCAN": {"vacuum_step_hafnia_less_silica_eV": -1.321, "slab_gap_eV": 3.902, "highest_filled_state_shares": {"Si": 0.03, "O": 0.95, "Hf": 0.0, "Zr": 0.0, "Ca": 0.02}, "lowest_empty_state_shares": {"Si": 0.0, "O": 0.39, "Hf": 0.56, "Zr": 0.04, "Ca": 0.0}, "threshold_shift_V": -0.295, "largest_force_left_eV_per_angstrom": 0.102, "dopants": {"Ca": {"effective_coordination_number": 5.24, "oxygen_bond_angstrom": 2.369, "share_of_its_oxygens_on_Si": 0.5, "share_of_its_oxygens_on_Hf": 0.6}, "Zr": {"effective_coordination_number": 5.65, "oxygen_bond_angstrom": 2.096, "share_of_its_oxygens_on_Si": 0.15, "share_of_its_oxygens_on_Hf": 0.8}}, "Si_O_Si_bridges": 43, "oxygens_on_one_Si": 10, "O_O_bonds": 0}, "structure_from_the_learned_potentials": {"cell_angstrom": [10.5, 10.5, 29.0], "elements": "Si O Si O O O O O O Si O O O O Si Si O Si O Si O O O O Si O Si Si O O Si O O Si Si Si O O O Si O Si O O O Si Si Si Si O O O O O O O O O O O Si Si O O Si O O Si O O O O Hf O O O O O O O O O O O Hf Hf Hf O Hf O O O O O Hf Hf O O Hf O Hf O O O Hf O O O O Hf Hf O O Hf O O O O Hf Hf O O Hf Hf O O Hf O O Hf O O O Hf Hf O O O Hf O Hf O Hf O O Zr O Ca O O O Ca O O O O O Ca Ca Zr Zr O Zr O", "tags": "11101010110010101110000110000110000010011010110111100110111000100001110011112122211211121222111221212222121122212221211121121112211112211221222211111111111111111111", "positions_angstrom": [[6.851, 7.942, 10.04], [10.383, 1.165, 10.495], [1.437, 7.61, 10.395], [9.895, 1.526, 6.261], [7.409, 4.744, 12.964], [2.95, 8.216, 5.539], [7.206, 7.117, 11.405], [3.954, 6.67, 8.963], [9.605, 2.752, 12.631], [10.041, 1.274, 12.147], [7.539, 0.433, 5.492], [5.524, 9.154, 5.464], [3.691, 4.683, 15.441], [8.316, 4.594, 7.904], [8.361, 9.653, 13.395], [4.426, 3.384, 8.786], [3.485, 3.923, 12.559], [7.113, 5.095, 8.88], [2.034, 2.603, 10.5], [0.412, 2.685, 6.804], [1.203, 8.597, 7.45], [1.874, 0.763, 8.428], [1.94, 2.366, 6.387], [0.149, 7.116, 14.271], [10.215, 7.283, 12.716], [10.326, 4.081, 6.239], [7.068, 9.426, 5.934], [8.041, 10.284, 8.533], [0.317, 2.795, 8.432], [5.328, 8.514, 10.152], [3.835, 1.245, 13.688], [9.375, 7.399, 7.484], [2.1, 6.208, 7.033], [9.219, 7.242, 5.867], [4.06, 9.236, 6.193], [2.875, 1.327, 7.238], [2.92, 2.341, 14.476], [3.12, 4.274, 8.458], [8.546, 5.795, 5.542], [7.859, 5.636, 11.743], [6.92, 6.745, 8.886], [1.636, 7.568, 6.26], [1.142, 8.031, 16.457], [5.764, 4.244, 8.433], [7.623, 4.742, 10.384], [3.377, 2.794, 11.382], [8.265, 1.59, 6.369], [4.063, 8.248, 9.203], [2.947, 3.962, 14.136], [4.59, 3.082, 10.356], [7.708, 9.373, 9.896], [0.289, 7.352, 5.334], [3.415, 0.221, 6.194], [9.805, 2.831, 17.515], [2.691, 8.591, 10.033], [9.588, 9.929, 8.198], [2.624, 0.776, 17.988], [3.763, 1.399, 12.089], [8.501, 0.489, 12.423], [7.849, 1.303, 7.948], [10.303, 8.498, 8.247], [2.657, 5.803, 8.508], [1.613, 6.136, 9.71], [7.112, 9.356, 7.566], [8.732, 4.411, 6.36], [4.313, 8.902, 7.744], [8.168, 8.371, 5.332], [1.016, 1.775, 9.5], [0.688, 0.565, 12.96], [0.041, 8.155, 9.792], [4.19, 2.051, 7.884], [7.878, 3.098, 5.868], [6.058, 2.203, 19.651], [8.412, 5.754, 15.514], [2.356, 3.496, 17.927], [0.708, 0.24, 16.314], [0.735, 4.229, 23.667], [4.881, 10.185, 16.217], [4.236, 4.229, 23.667], [0.736, 9.478, 23.667], [9.488, 1.82, 21.658], [4.245, 0.701, 20.03], [2.764, 6.08, 17.66], [7.736, 9.477, 23.666], [4.94, 9.081, 14.602], [6.09, 6.923, 19.527], [7.6, 9.736, 18.502], [4.237, 9.478, 23.667], [1.049, 9.869, 18.123], [5.987, 9.795, 21.847], [5.985, 1.822, 21.658], [9.487, 9.794, 21.846], [8.827, 8.224, 17.692], [7.748, 8.345, 19.954], [2.354, 7.039, 19.459], [2.485, 8.327, 23.238], [4.233, 7.037, 23.605], [5.806, 5.666, 17.952], [9.487, 3.078, 23.24], [3.448, 10.185, 13.915], [4.237, 5.662, 22.137], [7.738, 4.228, 23.668], [7.739, 7.036, 23.608], [4.238, 1.788, 23.614], [9.473, 1.927, 19.476], [2.486, 4.547, 21.849], [6.025, 0.874, 18.16], [2.872, 8.787, 18.605], [9.487, 4.542, 21.845], [5.987, 3.077, 23.24], [9.487, 8.327, 23.238], [7.735, 0.636, 20.049], [0.736, 7.036, 23.611], [4.238, 0.416, 22.142], [2.481, 7.073, 21.653], [4.189, 6.249, 20.02], [0.737, 1.787, 23.613], [4.381, 3.272, 19.373], [6.218, 1.419, 16.055], [0.54, 4.388, 18.131], [2.488, 1.825, 21.659], [3.774, 7.572, 14.904], [9.342, 7.154, 19.536], [2.486, 3.079, 23.242], [9.484, 0.281, 18.198], [0.875, 0.594, 19.894], [2.472, 2.117, 19.503], [5.988, 4.545, 21.849], [5.987, 7.071, 21.655], [9.347, 0.91, 16.173], [7.706, 5.831, 20.056], [0.794, 5.76, 19.878], [7.591, 10.48, 16.537], [7.738, 0.412, 22.14], [0.736, 5.664, 22.137], [7.77, 3.089, 19.253], [7.95, 2.236, 15.318], [7.736, 1.786, 23.609], [0.738, 0.415, 22.14], [0.557, 5.299, 16.285], [7.739, 5.662, 22.138], [9.49, 7.07, 21.655], [5.986, 8.328, 23.237], [2.488, 9.799, 21.85], [9.428, 5.752, 18.071], [9.657, 6.949, 16.296], [0.55, 8.269, 19.362], [7.676, 4.415, 17.229], [9.484, 5.968, 12.084], [6.809, 9.268, 13.772], [9.27, 9.93, 14.721], [1.155, 9.572, 14.445], [0.626, 3.099, 19.775], [9.187, 8.502, 12.597], [5.752, 8.666, 18.467], [5.675, 3.142, 16.877], [5.401, 1.45, 14.16], [7.341, 2.55, 12.973], [9.808, 4.528, 14.036], [4.305, 10.126, 18.252], [4.232, 4.451, 17.558], [1.156, 7.56, 11.985], [2.178, 6.42, 15.616], [1.658, 4.905, 14.054]]}, "structure_after_r2SCAN": {"cell_angstrom": [10.5, 10.5, 29.0], "elements": "Si O Si O O O O O O Si O O O O Si Si O Si O Si O O O O Si O Si Si O O Si O O Si Si Si O O O Si O Si O O O Si Si Si Si O O O O O O O O O O O Si Si O O Si O O Si O O O O Hf O O O O O O O O O O O Hf Hf Hf O Hf O O O O O Hf Hf O O Hf O Hf O O O Hf O O O O Hf Hf O O Hf O O O O Hf Hf O O Hf Hf O O Hf O O Hf O O O Hf Hf O O O Hf O Hf O Hf O O Zr O Ca O O O Ca O O O O O Ca Ca Zr Zr O Zr O", "tags": "11101010110010101110000110000110000010011010110111100110111000100001110011112122211211121222111221212222121122212221211121121112211112211221222211111111111111111111", "positions_angstrom": [[6.849, 7.92, 10.032], [10.355, 1.128, 10.43], [1.43, 7.591, 10.399], [9.895, 1.526, 6.261], [7.348, 4.656, 12.914], [2.95, 8.216, 5.539], [7.175, 7.052, 11.383], [3.954, 6.67, 8.963], [9.594, 2.606, 12.615], [10.025, 1.143, 12.078], [7.539, 0.433, 5.492], [5.524, 9.154, 5.464], [3.756, 4.364, 15.45], [8.316, 4.594, 7.904], [8.348, 9.551, 13.276], [4.426, 3.384, 8.786], [3.602, 3.738, 12.573], [7.106, 5.092, 8.863], [2.036, 2.552, 10.515], [0.412, 2.685, 6.804], [1.203, 8.597, 7.45], [1.874, 0.763, 8.428], [1.94, 2.366, 6.387], [0.047, 6.907, 14.226], [10.175, 7.151, 12.67], [10.326, 4.081, 6.239], [7.068, 9.426, 5.934], [8.041, 10.284, 8.533], [0.317, 2.795, 8.432], [5.329, 8.504, 10.157], [3.806, 1.027, 13.606], [9.375, 7.399, 7.484], [2.1, 6.208, 7.033], [9.219, 7.242, 5.867], [4.06, 9.236, 6.193], [2.875, 1.327, 7.238], [2.856, 2.108, 14.377], [3.12, 4.274, 8.458], [8.546, 5.795, 5.542], [7.816, 5.558, 11.711], [6.913, 6.738, 8.865], [1.636, 7.568, 6.26], [1.188, 7.699, 16.461], [5.764, 4.244, 8.433], [7.608, 4.692, 10.345], [3.413, 2.659, 11.361], [8.265, 1.59, 6.369], [4.06, 8.247, 9.207], [3.008, 3.736, 14.118], [4.603, 3.007, 10.334], [7.704, 9.357, 9.888], [0.289, 7.352, 5.334], [3.415, 0.221, 6.194], [9.819, 2.408, 17.442], [2.689, 8.572, 10.053], [9.588, 9.929, 8.198], [2.644, 0.345, 17.899], [3.77, 1.226, 12.007], [8.479, 0.383, 12.308], [7.849, 1.303, 7.948], [10.303, 8.498, 8.247], [2.657, 5.803, 8.508], [1.608, 6.123, 9.704], [7.112, 9.356, 7.566], [8.732, 4.411, 6.36], [4.313, 8.902, 7.744], [8.168, 8.371, 5.332], [1.012, 1.761, 9.489], [0.698, 0.404, 12.825], [0.044, 8.149, 9.79], [4.19, 2.051, 7.884], [7.878, 3.098, 5.868], [6.069, 1.735, 19.583], [8.503, 5.307, 15.449], [2.383, 3.111, 17.902], [0.702, -0.13, 16.256], [0.761, 3.74, 23.595], [4.895, 9.787, 16.11], [4.263, 3.741, 23.595], [0.762, 8.99, 23.596], [9.514, 1.331, 21.586], [4.272, 0.233, 19.956], [2.878, 5.745, 17.617], [7.763, 8.988, 23.595], [4.92, 8.817, 14.43], [6.117, 6.477, 19.457], [7.612, 9.291, 18.415], [4.264, 8.989, 23.595], [1.063, 9.416, 18.024], [6.013, 9.306, 21.776], [6.011, 1.333, 21.586], [9.514, 9.306, 21.775], [8.831, 7.785, 17.607], [7.775, 7.894, 19.877], [2.377, 6.616, 19.421], [2.512, 7.839, 23.166], [4.259, 6.549, 23.533], [5.89, 5.238, 17.886], [9.514, 2.589, 23.168], [3.42, 9.962, 13.822], [4.263, 5.174, 22.065], [7.765, 3.74, 23.596], [7.765, 6.547, 23.536], [4.264, 1.299, 23.542], [9.489, 1.458, 19.435], [2.512, 4.058, 21.777], [6.033, 0.418, 18.086], [2.892, 8.378, 18.626], [9.514, 4.053, 21.773], [6.013, 2.589, 23.169], [9.514, 7.838, 23.167], [7.743, 0.164, 19.982], [0.763, 6.547, 23.54], [4.264, -0.073, 22.07], [2.507, 6.585, 21.582], [4.22, 5.746, 19.938], [0.764, 1.298, 23.541], [4.388, 2.818, 19.366], [6.218, 1.034, 16.007], [0.546, 3.949, 18.076], [2.515, 1.336, 21.587], [3.79, 7.306, 14.794], [9.355, 6.697, 19.472], [2.513, 2.591, 23.17], [9.515, -0.162, 18.155], [0.911, 0.124, 19.839], [2.491, 1.661, 19.436], [6.014, 4.056, 21.777], [6.014, 6.582, 21.584], [9.36, 0.615, 16.172], [7.728, 5.374, 19.996], [0.836, 5.293, 19.802], [7.629, 10.116, 16.482], [7.764, -0.076, 22.068], [0.762, 5.176, 22.066], [7.793, 2.608, 19.187], [7.904, 1.95, 15.339], [7.763, 1.297, 23.538], [0.764, -0.074, 22.069], [0.659, 4.965, 16.26], [7.765, 5.173, 22.066], [9.516, 6.582, 21.584], [6.013, 7.839, 23.166], [2.514, 9.31, 21.778], [9.434, 5.296, 18.012], [9.704, 6.528, 16.252], [0.56, 7.797, 19.276], [7.706, 3.943, 17.102], [9.457, 5.851, 12.006], [6.802, 9.153, 13.652], [9.271, 9.846, 14.57], [1.105, 9.371, 14.3], [0.633, 2.635, 19.703], [9.181, 8.388, 12.507], [5.765, 8.223, 18.4], [5.637, 2.702, 16.901], [5.35, 1.223, 14.136], [7.336, 2.45, 13.025], [9.954, 4.367, 13.897], [4.322, 9.682, 18.166], [4.267, 4.062, 17.593], [1.135, 7.478, 11.988], [2.292, 6.137, 15.65], [1.77, 4.753, 14.014]]}, "run_times": ["melt and quench of 2 cells with the learned potential PET-MAD, 64 runs (164 atoms): 1,963 to 5,732 s each on 4 vCPUs (AMD EPYC, Intel Xeon).", "r²SCAN relaxation, 127 runs (164 atoms): 104 to 916 s each on 16 vCPUs (AMD EPYC, Intel Xeon).", "HSE06 single point, 4 runs (164 atoms): 477 to 692 s each on 16 vCPUs (AMD EPYC, Intel Xeon)."]}